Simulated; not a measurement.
{"formula": "CuCl", "space_group": "F-43m", "property": "refractive index and optical absorption", "method": {"name": "r²SCAN by independent particles, moved to HSE06's gap, without excitons, local fields, phonons or spin–orbit coupling", "program": "dft", "known_error": "In our tests on 54 crystals with direct gaps over 1.2 eV, it missed the refractive index measured below the gap by 3% on average, while Abbe numbers were about a quarter too high, and absorption near the edge was often only half the measured."}, "notes": ["The onsets share the error of HSE06's gap. In our tests on 80 compounds of Cu or Ag, HSE06 missed the measured gap by 0.35 eV on average, and was usually too narrow.", "The remaining notes are on the crystal's structure and ground state.", "Another structure of this formula, one from Alexandria in space group I4/m, lies 24 meV per atom below the crystal.", "A real form can lie above another if it is made at high pressure or temperature. DFT can also misrank two forms, as r²SCAN puts rutile above anatase, and hcp Co above bcc.", "r²SCAN binds monovalent Cu in halides too weakly against divalent Cu and the metal, by 0.3 to 0.5 eV for each Cu atom in our tests against measurement. So it makes the real CuCl, CuBr and CuI unstable, and halides with less Cu too stable.", "r²SCAN puts Cu's and Ag's filled d levels too high, so such a compound's gap is typically 1 to 2 eV too narrow, and can close."], "caution": "Some of these results are doubtful; see the notes after them.", "structure": {"cell": {"a": 5.357}, "sites": [["Cu", "4a", 0, 0, 0], ["Cl", "4c", 0.25, 0.25, 0.25]], "relaxed_in": "r²SCAN", "starting_structure": "a measured one from the Crystallography Open Database"}, "values": {"refractive_index_at_long_wavelengths": 2.0, "electronic_permittivity": 4.02, "refractive_index_at_589_nm": 2.1, "abbe_number": null, "onset_of_direct_absorption_at_1_per_μm_eV": 2.42, "onset_above_band_gap_eV": 0.01, "onset_of_direct_absorption_at_10_per_μm_eV": 5.07, "direct_absorption_at_589_nm_per_μm": 0, "efficiency_of_an_ideal_solar_cell_0.5_μm_thick_by_direct_absorption_percent": 13.7}, "measured": ["The measured optical gap is 3.2 eV, for the lowest exciton (Z3), at an unstated temperature, by optical absorption, on a single crystal, taken here to be of the form with space group F-43m (quoted by Cowley, thesis, 2011).", "The measured electronic permittivity is 3.61 (quoted by Vardeny and Brafman, Physical Review B, 1980).", "A measured optical gap includes the effect of vibrations, which usually narrow it, by as much as 1 eV in the widest gaps. The exciton's binding lowers it too, and only some calculations include that. It can lie above a calculated one where the gap is indirect or forbidden, or where it is read from a Tauc plot, which depends on the kind of transition that is assumed.", "Measured: electronic permittivity 3.7.", "Measured: electronic permittivity 3.57 (square of refractive index).", "Measured: electronic permittivity 3.6 (γ).", "Measured: refractive index 2 (at 600 nm, 298 K).", "Measured: refractive index 1.97 (nantokite).", "Measured: refractive index 1.9245 (cubic, at 10000 nm, 298 K)."], "ground_state": {"method": "r²SCAN", "program": "dft", "energy_above_hull_meV_per_atom": 53, "magnetic_order": "none"}, "notes_on_the_results": {"notes": ["Every transition is moved up by 1.44 eV, which makes the least direct gap 2.41 eV, as in HSE06. That is also its band gap.", "The transition across r²SCAN's least direct gap, at Γ, is allowed: its Kane energy 2|p|²/m is 1.25 eV, as a mean over polarisations. That is summed over the 3 transitions within about 0.03 eV of the lowest.", "Up to 9 eV, the mean ε₂, smoothed by 0.1 eV, has peaks of 2.9 at 6.8 eV and 5.2 at 8.0 eV.", "The index rises by 0.1112 from 656 to 486 nm, for an Abbe number of 9.9, which doesn't count, since the crystal absorbs at or near those wavelengths.", "Sunlight (AM1.5G) offers 7.3 mA/cm² above the band gap of 2.41 eV, of which a film 500 nm thick on a mirror, with no reflection at its front, absorbs 7.0. With only the radiative loss of a perfect absorber with that gap, a film's efficiency would be 13.7%. That is as uncertain as the absorption near the edge.", "The shift exceeds the gap that it corrects, so the strength of the absorption near the edge is uncertain.", "Spin–orbit coupling, which is left out, narrows the band gap by 0.07 eV, and may move the onsets by as much."]}, "run_times": {"this_property": ["HSE06 single point (2 atoms, 7×7×7 k-mesh): 6 s on 16 vCPUs (AMD EPYC).", "r²SCAN single point with independent-particle optics, 2 runs (2 atoms, 9×9×9 k-mesh): 4 s (1 k-point for the optics, 4 empty bands) and 6 s (9 empty bands, k·p interpolation between the k-points) on 4 vCPUs (AMD EPYC).", "Together these used 2.3 vCPU-minutes."]}}